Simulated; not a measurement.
{"step": "CH3NC(CH3)(O)NCH3* → Me-amd* + O*", "abbreviations": {"Me-amd": "N,N'-dimethylacetamidinate, C4H9N2"}, "face": "Ru(10-11)", "about": "Part of a network of reactions for the thermal atomic layer deposition of Ru on itself. The slab was cut from the crystal at rev-vdW-DF2's lattice (a = 2.711, c = 4.276 Å), and is 6.5 Å thick, with its lowest 50% of atoms held. In rev-vdW-DF2 its surface energy is 10% above that of the lowest face that was tried, (0001). In rev-vdW-DF2's tests of this slab with Cl, CO and an adatom, a finer k-mesh than the energies' moved an energy of adsorption by up to 0.02 eV (1.0%), a wider cell (where the site was the same) by 0.008 eV (0.4%), and more held layers by 0.09 eV (4.8%), where the percentages are of those energies' mean size.", "method": "Plane-wave PAW DFT in our DFT code. rev-vdW-DF2 made the structures and vibrations, from starts that learned potentials proposed, and r²SCAN+rVV10, optB88-vdW and RPBE are single points on those structures. optB88-vdW is close kin to rev-vdW-DF2, so their agreement shows little, and RPBE has no dispersion, so it binds large fragments too weakly. A star marks what is adsorbed. Each fragment is alone in its cell on a clean face, where a film that grows is crowded and rough. Energies are electronic, with no zero-point energy unless they say so. The slab is Ru56, with its lowest 28 atoms held, in a cell of 0.93 nm² by 25 Å, with a dipole correction. Its k-mesh is 2×2 shifted for structures and 3×3 for energies, which are extrapolated from a Gaussian smearing of 0.2 eV. Each energy had a search for lower electronic states. rev-vdW-DF2's also tested for a magnet, and the other methods have spin only where it found one. Wavenumbers are with the slab held still, so by the reduced mass the stretch of a bond to one of its atoms is too low, by up to about half where that atom is much the lighter. Reactants and products are each at their lowest found, and apart, from runs that aren't among those timed here. Atoms count as bonded within 1.22 times the sum of their covalent radii plus 0.1 Å, and hollows of different stacking aren't told apart.", "search": "The learned potential PET-MAD began 18 scans and 40 guesses with the bonds half made, and refined the lowest, which it also tried at 24 other places. Another learned potential climbed from 32 copies of the lowest tops. DFT tried 3 of the lowest paths, and a lower one may exist. Moves between sites and conformers are taken to be faster than the step. One calculator jumped between all these structures, which is the likely cause of any warning on its trajectory's energy.", "known_errors": ["Against 15 barriers of small molecules on Ru, Rh, Ir and NiAl, derived from measurements (three are those of functionals that match molecular beams, one of them RPBE), the mean absolute error was 0.41 eV (46% of the mean size) in rev-vdW-DF2, 0.50 (55%) in r²SCAN+rVV10, 0.35 (39%) in optB88-vdW and 0.16 (18%) in RPBE. On average rev-vdW-DF2 put the 7 from the gas 0.56 eV (77%) too low, the 5 splittings on the surface 0.29 eV (31%) too low and the 3 recombinations 0.28 eV (22%) too high. In rev-vdW-DF2, 29 differences between them of over 0.2 eV (0.87 on average) were 58% off, and 86% had the right sign. So rev-vdW-DF2 missed our pass mark (0.2 eV and 25%, with differences under 50% off and 85% right in sign). RPBE met it. Trends between faces are barely tested. No measured case had a halogen, a precursor or a large ligand, or was on Mo or a silicide.", "A random 162 steps were searched again on PET-MAD alone, about three times as hard and from another seed. In rev-vdW-DF2 its top was over 0.1 eV lower (about 14% of a typical barrier) in 24, and that much higher in 11. Only 10 of the lower ones were converged saddles that lead to the products, and those were at most 0.5 eV lower.", "As a test of the program alone, VASP made r²SCAN+rVV10 single points on the same structures for 1099 steps of smaller fragments without spin. Its barriers differed from our DFT code's by a mean 0.004 eV (0.6% of their mean size), and by at most 0.03."], "outcome": "The top is a saddle that was converged on DFT's forces, with a negative curvature along its mode. DFT relaxations from its two sides gave the structures before and after it. Those could stop at 0.05 eV/Å, so either may be a shelf and no true minimum.", "top_above_the_reactants_eV": {"rev-vdW-DF2": 0.41, "r²SCAN+rVV10": 0.45, "optB88-vdW": 0.41, "RPBE": 0.46, "range": "0.05 eV, 12% of their mean size (0.04 eV without RPBE)"}, "reaction_energy_eV": {"rev-vdW-DF2": -1.22, "r²SCAN+rVV10": -1.23, "optB88-vdW": -1.18, "RPBE": -1.22, "range": "0.05 eV, 4% of their mean size (0.05 eV without RPBE)", "signs": "agree"}, "rates": {"about": "By transition-state theory, at kT/h over the highest in free energy of the top and the two sides, with no tunnelling, diffusion or count of equivalent paths. Where two fragments meet, a constant is per site, and is to be multiplied by both coverages. The adsorbate's atoms vibrate harmonically on a rigid slab, with imaginary modes and those under 50 cm⁻¹ raised to that, which understates the entropy of what is loosely bound.", "°C": [200, 300, 400], "forward": {"rev-vdW-DF2_zero_point_change_to_the_top_eV": -0.05, "rev-vdW-DF2_prefactor_over_the_top_at_300_°C_per_s": "1.0e+13", "log10_rate_constant_per_s": {"rev-vdW-DF2": [9.1, 9.8, 10.3], "r²SCAN+rVV10": [8.7, 9.5, 10.1], "optB88-vdW": [9.1, 9.8, 10.4], "RPBE": [8.5, 9.4, 10.0], "range": [0.6, 0.4, 0.4], "range_without_RPBE": [0.4, 0.3, 0.3]}}, "backward": {"rev-vdW-DF2_zero_point_change_to_the_top_eV": 0.0, "rev-vdW-DF2_prefactor_over_the_top_at_300_°C_per_s": "2.3e+12", "log10_rate_constant_per_s": {"rev-vdW-DF2": [-5.0, -2.0, 0.2], "r²SCAN+rVV10": [-5.4, -2.3, -0.1], "optB88-vdW": [-4.5, -1.6, 0.5], "RPBE": [-5.5, -2.4, -0.2], "range": [1.0, 0.8, 0.7], "range_without_RPBE": [0.9, 0.7, 0.6]}}}, "in_rev-vdW-DF2": {"apart": {"CH3NC(CH3)(O)NCH3*": "N to 2 Ru (×2); O to 2 Ru", "Me-amd*": "N to 2 Ru (×2); C to 2 Ru", "O*": "O to 3 Ru"}, "along_the_path": {"before": {"eV_against_the_top_on_the_structures_mesh": -0.21, "parting_C6–O11_Å": 1.46, "bonded": "N to 2 Ru (×2); O to 2 Ru"}, "top": {"eV_against_the_top_on_the_structures_mesh": 0.0, "parting_C6–O11_Å": 1.77, "bonded": "N to 2 Ru (×2); O to 2 Ru"}, "after": {"eV_against_the_top_on_the_structures_mesh": -1.17, "parting_C6–O11_Å": 2.79, "bonded": "N to 2 Ru (×2); O to 3 Ru"}}, "at_the_top": {"bonds_to_the_slab_Å": {"N5–Ru(s)": [2.14, 2.15], "O11–Ru(s)": [2.07, 2.07], "N12–Ru(s)": [2.15, 2.15]}, "own_bonds_Å": {"C1–N5": 1.48, "N5–C6": 1.43, "C6–C7": 1.5, "C6–O11": 1.77, "C6–N12": 1.43, "N12–C13": 1.48}, "bader_charge_e": -1.15, "bader_charges_e": {"C1": 0.3, "N5": -0.98, "C6": 0.84, "C7": 0.04, "O11": -0.84, "N12": -0.98, "C13": 0.3}, "work_function_eV": {"clean": 5.2, "with_it": 3.85}, "d_band_centre_of_the_bonded_atoms_when_clean_eV": -1.38, "largest_move_of_a_slab_atom_Å": 0.15, "wavenumbers_cm-1": "490i 121 126 143 145 210 241 256 276 295 302 347 377 425 452 456 499 576 598 760 860 993 995 1064 1072 1075 1085 1112 1174 1232 1352 1380 1383 1396 1402 1412 1416 1430 1456 2885 2888 2946 2947 2954 2971 2971 3044 3072", "structure_Å": "C1 0.00 0.00 2.53; H2 0.37 0.87 1.97; H3 -0.93 0.30 3.04; H4 0.76 -0.26 3.29; N5 -0.20 -1.12 1.59; C6 -0.67 -2.33 2.19; C7 -0.91 -2.33 3.67; H8 -1.49 -1.45 3.95; H9 -1.49 -3.22 3.95; H10 0.04 -2.33 4.23; O11 -2.32 -2.33 1.55; N12 -0.20 -3.54 1.59; C13 0.00 -4.66 2.53; H14 -0.93 -4.97 3.02; H15 0.38 -5.52 1.96; H16 0.76 -4.40 3.29; Ru(s) 0.92 -0.99 -0.23; Ru(s) -1.77 -0.91 0.14; Ru(s) -1.77 -3.74 0.13; Ru(s) 0.92 -3.67 -0.24"}}, "run_times": ["a search for a fragment's poses with the learned potential PET-MAD (72 atoms): 847 s on 16 vCPUs (Intel Xeon).", "a search for a step's saddles with the learned potential PET-MAD (72 atoms): 363 s on 16 vCPUs (AMD EPYC).", "rev-vdW-DF2 search for a saddle and its ends in our DFT code, with the learned potential PET-MAD choosing the steps (72 atoms): 448 s on 16 vCPUs (AMD EPYC).", "rev-vdW-DF2 relaxation of a slab in our DFT code (56 atoms): 27 s on 16 vCPUs (AMD EPYC).", "rev-vdW-DF2 single point on a slab in our DFT code, with a search for lower electronic states, 3 runs (56 to 72 atoms): 19 to 386 s each on 16 vCPUs (AMD EPYC).", "r²SCAN+rVV10 single point on a slab in our DFT code, with a search for lower electronic states, 2 runs (56 to 72 atoms): 107 to 126 s each on 16 vCPUs (AMD EPYC).", "optB88-vdW single point on a slab in our DFT code, with a search for lower electronic states, 2 runs (56 to 72 atoms): 68 to 93 s each on 16 vCPUs (Intel Xeon).", "RPBE single point on a slab in our DFT code, with a search for lower electronic states, 2 runs (56 to 72 atoms): 29 to 45 s each on 16 vCPUs (AMD EPYC).", "searches for saddles and their ends with a learned potential, and not DFT (72 atoms): 22 s on one shared H100.", "rev-vdW-DF2 force constants of an adsorbate by finite differences in our DFT code, 3 runs (72 atoms): 433 to 562 s each on 16 vCPUs (AMD EPYC)."]}